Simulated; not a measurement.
{"property": "nucleation of a metal on a surface: a small cluster, flat against heaped", "metal": "Ir", "atoms": 4, "substrate": "bare monoclinic WO₃(001)", "series": ["Ir clusters on bare monoclinic WO₃(001), by the number of atoms", "Clusters of 4 atoms on bare monoclinic WO₃(001), by the metal", "Clusters of 4 Ir atoms, by the substrate"], "slab": "The slab was cut from the bulk crystal, with 4 layers of octahedra, of which the lowest 2 are held. Half of the outer W keep their upright O. Its back is bare and relaxed. Its cell has 128 atoms. The crystal's relaxed lattice is up to 2.5% from the measured one (Acta Cryst. B 25, 1420), and the slab's W planes lie 3 to 4% further apart than in that relaxed crystal. A metal can give electrons to this oxide's low empty band. Its energies would then depend more on the cell, the k-mesh and any self-trapping, which weren't tested here.", "method": "Plane-wave PAW DFT, with a dipole correction, a 2×2 k-mesh and 0.03 eV of Gaussian smearing, from which the energies are extrapolated to none. r²SCAN+rVV10 (cutoff 570 eV) chose the structures. PBEsol (510 eV) and rev-vdW-DF2 (510 eV) relaxed those again wherever they give a value, with no wider search. All are on r²SCAN+rVV10's lattice. HSE06+D3(BJ) (510 eV) gives single points on r²SCAN+rVV10's structures. In the DFT code each final energy had a search for lower electronic states with collinear spins, which doesn't try every magnetic order. There is no spin–orbit, zero-point or thermal term, and no vibrations were calculated. The free atom is in each method's lowest state, which needn't be the real atom's.", "search": "The learned potentials PET-MAD-S v1.6.0 and PET-OMat-S v1.0.0 (with D3) and a third one relaxed 562 random, grown and altered starts, some of them as deep as the lone adatom, and any that split or came within 4.3 Å of its periodic image was dropped. r²SCAN+rVV10 at 450 eV on a 1×1 k-mesh shifted off Γ began to relax 31 of their low structures, and went on with 8, of which 3 had the full settings. A potential also chose some of the relaxations' steps, but every structure here ends on DFT's own forces (at most 0.06 eV/Å, or 0.08 in the other relaxed methods).", "definitions": "A cluster is heaped if an atom sits on top of others, or stands over 1.2 Å above one and clearly further from the slab, so an upright one counts. Any other is called flat, and can be tilted, puckered or even three-dimensional. Either may be a saddle. One under which a bond of the slab has parted counts apart, as reacted. Reactions, alloying and defects weren't searched for. But for their difference, the energies are of the lower of flat and heaped, and a positive binding is a gain.", "known_errors": "This method missed our own marks against measurements. In r²SCAN+rVV10, dimers' binding on metals had a median error of 47% (0.09 eV; always guessing the measured median gives 34%), too strong in 6 of 14, with the right sign in 10 of 11 changes over 0.1 eV. Lone atoms' binding, nearly all on metals, had a median error of 26% (0.53 eV; always guessing the measured median gives 15%), too strong in 21 of 26, with the right sign in 48 of 62 changes over 0.1 eV. Whether the flat cluster of six is the lower gave the observed wetting in 50 of 59 pairs, and wrongly said 'wets' in 9 and 'does not wet' in 0, while guessing that metals alone are wetted gets 50. No nitride, silica or passivated face was among these. A search of twice the effort from another seed, on 25 random pairs of this sort, ended over 0.1 eV lower for 8 of 129 structures and as much higher for 1 (by at most 1.2 eV, or 11% of that one's binding against free atoms). It found 6 forms that the first hadn't, and missed 3. With a denser mesh (and a metal one layer thicker) or a wider sheet, the binding per atom of 12 clusters of four against free atoms moved by at most 0.09 eV (2%). Heaped less flat moved by at most 0.11 eV (10% of its mean size), but for one case whose new search missed the lowest heap, by 2.0 eV.", "doubts": ["Some of these results are doubtful; see the notes after them."], "energies_eV": {"heaped less flat, for the whole cluster (positive if flat is lower)": {"r²SCAN+rVV10": 1.05, "PBEsol": 0.96, "rev-vdW-DF2": 0.99, "HSE06+D3(BJ)": 0.7}, "binding per atom, against lone adatoms": {"r²SCAN+rVV10": 1.2, "PBEsol": 1.07, "rev-vdW-DF2": 1.22, "HSE06+D3(BJ)": 1.28}, "binding of the last atom, against a lone adatom": {"r²SCAN+rVV10": 2.6, "PBEsol": 2.37, "rev-vdW-DF2": 2.73}, "energy per atom over the bulk metal": {"r²SCAN+rVV10": 2.56, "PBEsol": 2.56, "rev-vdW-DF2": 2.45}, "binding per atom, against free atoms": {"r²SCAN+rVV10": 5.02, "PBEsol": 5.82, "rev-vdW-DF2": 5.26, "HSE06+D3(BJ)": 4.28}, "binding against two clusters, of 2 and 2 atoms": {"r²SCAN+rVV10": 3.43, "PBEsol": 3.01, "rev-vdW-DF2": 3.46, "HSE06+D3(BJ)": 3.73}}, "agreement_on_the_sign": {"heaped less flat, for the whole cluster (positive if flat is lower)": "all 4 methods agree", "binding per atom, against lone adatoms": "all 4 methods agree"}, "structures_in_r²SCAN+rVV10": {"surface_cell_ang": [[10.42, 0.0], [-0.04, 10.42]], "flat": {"shape": "planar", "raised_atoms": 0, "distances_between_neighbours_ang": [2.3, 2.31, 2.32, 2.32, 3.26, 3.28], "each_atom's_nearest_in_the_slab_ang": ["O 2.00", "O 2.01", "O 1.97", "O 1.97"], "heights_over_the_clean_slab's_highest_atom_but_H_ang": [1.13, 0.95, 0.87, 0.61], "largest_move_of_a_slab_atom_but_H_ang": 0.5, "bader_charge_e": 1.39, "atoms'_Hirshfeld_moments_muB": [1.0, 1.0, 0.9, 0.8], "moment_of_the_cell_muB": 4.5, "work_function_eV": 5.1, "binding_within_the_cluster_lifted_off_and_frozen_eV": 13.54, "binding_of_that_frozen_cluster_to_the_slab_eV": 6.53, "distance_to_its_periodic_image_ang": 8.1, "atoms_from_its_middle_ang": ["Ir -1.15 -1.14 0.25", "Ir 1.16 -1.16 0.06", "Ir -1.15 1.17 -0.02", "Ir 1.14 1.13 -0.28"], "nearest_slab_atoms_ang": ["O -2.30 2.41 -1.02", "O 2.30 2.49 -1.11", "O -2.41 -2.21 -0.89", "O 2.47 -2.35 -0.92", "O 1.34 -1.17 -2.94", "O -1.24 -0.79 -2.81", "O 1.73 1.39 -3.42", "O -0.88 1.79 -3.19", "W 0.22 0.28 -3.38", "W -2.38 -2.30 -2.68"]}, "heaped": {"shape": "three-dimensional", "raised_atoms": 1, "distances_between_neighbours_ang": [2.36, 2.44, 2.47, 2.49, 2.51, 2.54], "each_atom's_nearest_in_the_slab_ang": ["O 3.75", "O 1.87", "O 2.05, O 2.15", "O 1.98"], "heights_over_the_clean_slab's_highest_atom_but_H_ang": [2.24, 0.61, -0.08, 0.62], "largest_move_of_a_slab_atom_but_H_ang": 0.6, "bader_charge_e": 1.17, "atoms'_Hirshfeld_moments_muB": [0.9, -0.1, 0.0, 0.3], "moment_of_the_cell_muB": 1.4, "work_function_eV": 4.76, "binding_within_the_cluster_lifted_off_and_frozen_eV": 11.91, "binding_of_that_frozen_cluster_to_the_slab_eV": 7.11, "distance_to_its_periodic_image_ang": 8.1, "atoms_from_its_middle_ang": ["Ir 0.06 -0.42 1.39", "Ir 0.97 1.15 -0.24", "Ir 0.39 -1.19 -0.93", "Ir -1.42 0.46 -0.23"], "nearest_slab_atoms_ang": ["O 1.97 2.62 -0.80", "O -2.73 1.61 -1.16", "O 0.52 -1.85 -2.86", "O 1.73 -2.86 -0.90", "W -0.62 -0.30 -3.37", "W 1.97 2.23 -2.63", "W 2.11 -2.97 -2.64", "O -2.08 -1.36 -2.78", "O 0.90 0.78 -3.32", "O 3.22 -1.47 -2.65", "O -1.70 1.19 -3.47"]}}, "states_in_HSE06+D3(BJ)": {"flat": {"moment_of_the_cell_muB": 4.5, "work_function_eV": 5.02}, "heaped": {"moment_of_the_cell_muB": 1.0, "work_function_eV": 5.07}, "clean slab": {"band_edges_from_the_vacuum_on_a_2x2_mesh_through_Gamma_eV": [-9.0, -6.79]}, "D3's_part_of_heaped_less_flat_which_can_jump_with_coordination_eV": 0.0}, "lone_adatom": {"binding_against_the_free_atom_eV": {"r²SCAN+rVV10": 3.82, "PBEsol": 4.75, "rev-vdW-DF2": 4.04, "HSE06+D3(BJ)": 3.0}, "in_r²SCAN+rVV10": {"each_atom's_nearest_in_the_slab_ang": ["O 1.94, O 1.98, O 2.04"], "heights_over_the_clean_slab's_highest_atom_but_H_ang": [-0.78], "largest_move_of_a_slab_atom_but_H_ang": 0.54, "bader_charge_e": 0.69, "atoms'_Hirshfeld_moments_muB": [0.0], "moment_of_the_cell_muB": 0.2, "work_function_eV": 6.05}}, "free_atom's_unpaired_electrons": {"r²SCAN+rVV10": 3.0, "PBEsol": 3.0, "rev-vdW-DF2": 3.0, "HSE06+D3(BJ)": 3.0}, "bulk_metal_cohesive_energy_eV": {"r²SCAN+rVV10": 7.58, "PBEsol": 8.38, "rev-vdW-DF2": 7.71}, "clean_slab_in_r²SCAN+rVV10": {"band_edges_from_the_vacuum_on_a_2x2_mesh_through_Gamma_eV": [-8.25, -6.91]}, "other_runs": "Those of the lone adatom, the clean slab and the other references are in this pair's record of two atoms, and each smaller cluster's in its own.", "notes_on_the_results": {"doubts": ["The lone adatom lies 0.8 Å below the slab's highest atom but H, and so in the surface or a hollow of it.", "The program questioned the state or energy of the lone adatom in HSE06+D3(BJ) (dispersion_reference_change), the flat cluster in HSE06+D3(BJ) (dispersion_reference_change, excitonic_instability), the heaped cluster in HSE06+D3(BJ) (dispersion_reference_change) and the clean slab in HSE06+D3(BJ) (dispersion_reference_change)."]}, "run_times": ["relaxations with a learned potential, and not DFT, 5 runs (132 atoms): 2 to 27 s each on one shared H100.", "search for a cluster's structures on the learned potential PET-MAD-S v1.6.0 (132 atoms): 1,163 s on 8 vCPUs (Intel Xeon).", "search for a cluster's structures on the learned potential PET-OMat-S v1.0.0 (132 atoms): 1,284 s on 8 vCPUs (AMD EPYC).", "r²SCAN+rVV10 points of a first look at a cluster, in the DFT code, 14 runs (132 atoms): 235 to 1,582 s each on 8 vCPUs (AMD EPYC, AMD EPYC 9755, Intel Xeon).", "r²SCAN+rVV10 points of a first look at a cluster (first steps chosen on PET-OMat-S v1.0.0, corrected to them), in the DFT code, 8 runs (132 atoms): 433 to 1,716 s each on 8 vCPUs (AMD EPYC, AMD EPYC 9755, Intel Xeon).", "r²SCAN+rVV10 points of a first look at a cluster (first steps chosen on PET-MAD-S v1.6.0, corrected to them), in the DFT code, 9 runs (132 atoms): 402 to 988 s each on 8 vCPUs (AMD EPYC, AMD EPYC 9755, Intel Xeon).", "r²SCAN+rVV10 points that relax a cluster (first steps chosen on PET-OMat-S v1.0.0, corrected to them), in the DFT code, 2 runs (132 atoms): 1,423 to 1,462 s each on 8 vCPUs (AMD EPYC, AMD EPYC 9755).", "r²SCAN+rVV10 points that relax a cluster (first steps chosen on PET-MAD-S v1.6.0, corrected to them), in the DFT code, 3 runs (132 atoms): 690 to 1,303 s each on 8 vCPUs (AMD EPYC).", "r²SCAN+rVV10 points that relax a cluster, in the DFT code, 3 runs (132 atoms): 578 to 1,496 s each on 8 vCPUs (AMD EPYC, Intel Xeon).", "r²SCAN+rVV10 points that relax a cluster, with the search for lower states (first steps chosen on PET-MAD-S v1.6.0, corrected to them), in the DFT code, 2 runs (132 atoms): 1,094 to 4,209 s each on 16 vCPUs (AMD EPYC, Intel Xeon).", "r²SCAN+rVV10 points that relax a cluster, with the search for lower states, in the DFT code (132 atoms): 3,509 s on 16 vCPUs (AMD EPYC 9755).", "search for a cluster's structures at the lone adatom's depth, on the learned potential PET-MAD-S v1.6.0 (132 atoms): 351 s on 16 vCPUs (AMD EPYC).", "search for a cluster's structures at the lone adatom's depth, on the learned potential PET-OMat-S v1.0.0 (132 atoms): 282 s on 16 vCPUs (AMD EPYC).", "PBEsol points that relax a cluster, with the search for lower states (first steps chosen on PET-MAD-S v1.6.0, corrected to them), in the DFT code, 2 runs (132 atoms): 788 to 1,019 s each on 16 vCPUs (AMD EPYC, Intel Xeon).", "rev-vdW-DF2 points that relax a cluster, with the search for lower states (first steps chosen on PET-MAD-S v1.6.0, corrected to them), in the DFT code, 2 runs (132 atoms): 1,135 to 4,486 s each on 16 vCPUs (Intel Xeon).", "HSE06+D3(BJ) single point of a cluster on its slab, with the search for lower states, in the DFT code, 2 runs (132 atoms): 225 to 269 s each on one H100.", "r²SCAN+rVV10 single points of a cluster lifted off its slab, with the search for lower states, in the DFT code, 2 runs (4 atoms): 382 to 599 s each on 8 vCPUs (AMD EPYC)."]}